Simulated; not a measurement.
{"formula": "Ag4SiO4", "space_group": "P4_2/n", "property": "Seebeck coefficient against doping and temperature", "of": {"carriers": "electrons"}, "method": {"name": "Boltzmann equation at a constant relaxation time, on r²SCAN's bands with spin–orbit coupling", "program": "The DFT code and BoltzTraP2 26.3.1", "known_error": "In our tests on 18 doped crystals with gaps under 1 eV in r²SCAN, it missed 76 measured coefficients by 24 μV/K in the median, and nine in ten by under 100."}, "notes": ["BoltzTraP2 interpolated the bands from 79 k-points that symmetry leaves distinct, and misses further points near the edges by about 1 meV.", "Each mass is that of one parabolic band with as many electrons and the same conductivity or Seebeck coefficient. Those are of the electrons alone, and count the undoped crystal's own among them.", "The values without an axis are for grains of all orientations side by side.", "While one sign of carrier conducts, the coefficient depends on how the relaxation time changes with energy, and not on its length. The second set of values has scattering in proportion to the density of states, which in doped crystals missed measurements by more, nearly always falling short, and sometimes had the wrong sign.", "The highest power factor is sought among the dopings of 10¹⁷ to 10²¹ per cm³ that give the coefficient the carriers' own sign, and leave the Fermi level within 0.5 eV of the gap.", "Doping only moves the Fermi level in the static crystal's bands, which is crude at 10²¹ per cm³. Phonon drag and polarons are left out, and whether the crystal can be so doped or so heated isn't calculated.", "The remaining notes are on the crystal's structure and ground state.", "r²SCAN puts Cu's and Ag's filled d levels too high, so such a compound's gap is typically 0.8 to 1.5 eV too narrow, and can close."], "caution": "Some of these results are doubtful; see the notes after them.", "values": {"net_doping_per_cm3": [1e+18, 1e+19, 1e+20, 1e+21], "seebeck_coefficient_microvolt_per_K": {"300 K": [-474, -279, -110, -29], "600 K": [-564, -367, -180, -54], "900 K": [-504, -418, -228, -75]}, "seebeck_coefficient_with_scattering_by_density_of_states_microvolt_per_K": {"300 K": [-423, -232, -78, -17], "600 K": [-515, -318, -138, -29], "900 K": [-529, -369, -180, -40]}, "seebeck_coefficient_by_axis_microvolt_per_K": {"a": {"300 K": [-473, -278, -109, -29], "600 K": [-562, -365, -178, -53], "900 K": [-500, -416, -225, -72]}, "c": {"300 K": [-476, -281, -113, -29], "600 K": [-569, -372, -186, -57], "900 K": [-514, -425, -235, -84]}}, "conductivity_over_relaxation_time_1e18_per_ohm_m_s": {"300 K": [0.033, 0.33, 3.2, 28], "600 K": [0.032, 0.32, 3.1, 28], "900 K": [0.039, 0.31, 3.0, 27]}, "conductivity_over_relaxation_time_by_axis_1e18_per_ohm_m_s": {"a": {"300 K": [0.038, 0.38, 3.7, 31], "600 K": [0.036, 0.36, 3.5, 30], "900 K": [0.044, 0.35, 3.4, 29]}, "c": {"300 K": [0.023, 0.23, 2.3, 23], "600 K": [0.023, 0.23, 2.3, 22], "900 K": [0.03, 0.23, 2.3, 22]}}, "undoped_seebeck_coefficient_microvolt_per_K": {"600 K": -240, "900 K": -228}, "undoped_seebeck_coefficient_with_scattering_by_density_of_states_microvolt_per_K": {"600 K": -683, "900 K": -504}, "undoped_seebeck_coefficient_by_axis_microvolt_per_K": {"a": {"600 K": -242, "900 K": -222}, "c": {"600 K": -232, "900 K": -246}}, "undoped_conductivity_over_relaxation_time_1e18_per_ohm_m_s": {"600 K": 0.00052, "900 K": 0.021}, "undoped_conductivity_over_relaxation_time_by_axis_1e18_per_ohm_m_s": {"a": {"600 K": 0.00058, "900 K": 0.024}, "c": {"600 K": 0.00038, "900 K": 0.016}}, "undoped_carriers_of_each_sign_per_cm3": {"600 K": 1e+16, "900 K": 4.8e+17}, "fermi_level_above_the_conduction_band_bottom_eV": {"300 K": [-0.08, -0.01, 0.08, 0.39], "600 K": [-0.21, -0.09, 0.06, 0.38], "900 K": [-0.35, -0.18, 0.02, 0.37]}, "conductivity_mass_in_electron_masses": {"300 K": [0.86, 0.86, 0.88, 1.0], "600 K": [0.88, 0.89, 0.9, 1.0], "900 K": [0.92, 0.92, 0.93, 1.1]}, "seebeck_mass_in_electron_masses": {"300 K": [0.86, 0.86, 0.87, 0.96], "600 K": [0.86, 0.86, 0.87, 0.91], "900 K": [0.87, 0.87, 0.87, 0.86]}, "highest_power_factor_over_relaxation_time_1e10_W_per_m_K2_s": {"300 K": 3.9, "600 K": 11, "900 K": 19}, "doping_at_that_power_factor_per_cm3": {"300 K": 7e+19, "600 K": 2e+20, "900 K": 3e+20}, "seebeck_coefficient_at_that_power_factor_microvolt_per_K": {"300 K": -134, "600 K": -134, "900 K": -138}, "gap_of_these_bands_eV": 0.97}, "structure": {"origin_choice": 2, "cell": {"a": 7.415, "c": 4.758}, "sites": [["Ag", "8g", 0.0733, 0.6389, 0.208], ["Si", "2a", 0.25, 0.25, 0.25], ["O", "8g", 0.0794, 0.1871, 0.0549]], "relaxed_in": "r²SCAN", "starting_structure": "a measured one from the Crystallography Open Database"}, "ground_state": {"method": "r²SCAN", "program": "dft", "energy_above_hull_meV_per_atom": 0, "magnetic_order": "none"}, "notes_on_the_results": {"notes": ["The undoped crystal's own electrons and holes change the coefficient by 10 μV/K or more up to 10¹⁸ per cm³ at 900 K, and the second set's often at heavier doping and lower temperature too. Those values hang on the gap, and on giving electrons and holes the same relaxation time. r²SCAN usually makes a gap too narrow. HSE06 gives these bands a gap of 1.84 eV.", "The bands have a gap of 0.97 eV, against a gap of 0.97 eV without spin–orbit coupling.", "Within 0.3 eV of their bottom, the conduction bands have minima at Γ (one valley).", "The undoped values hang on the gap, and the coefficient above all on the assumption that electrons and holes have the same relaxation time. At 600 K they hold only for a perfect crystal, since a real one's defects can outnumber so few carriers. At 300 K the gap is too wide for the sums to give them."]}, "run_times": {"this_property": ["r²SCAN+SOC single point with band energies, 3 runs (18 atoms, 72 k-points): from 15 s (bands at 3 k-points) to 38 s (bands at 84 k-points) on 16 vCPUs (AMD EPYC), summing to 80 s.", "BoltzTraP2, band interpolation and Boltzmann transport (18 atoms, 10 bands, 79 irreducible k-points): 4 s on 4 vCPUs (AMD EPYC).", "BoltzTraP2, band interpolation and search for valleys (18 atoms, 10 bands, 79 irreducible k-points): 3 s on 4 vCPUs (AMD EPYC).", "Together these used 22 vCPU-minutes."]}}